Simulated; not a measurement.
{"formula": "SrCa2Ge6", "space_group": "P6/mmm", "property": "plasma frequency and Fermi velocity", "method": {"name": "r²SCAN", "program": "The DFT code and BoltzTraP2 26.3.1", "known_error": "In our tests on 28 metals, its plasma frequencies missed the measured ones by 13% in the median and were mostly too high, most of all in the magnets Fe and FeSn, at 1.7 and 2.6 times the measured."}, "notes": ["BoltzTraP2 interpolated the bands from 209 irreducible k-points. The sums over the Fermi surface are at 300 K, without spin–orbit coupling. The plasma frequency is Drude's, unscreened. All electrons are taken to have one mean free path λ, which isn't calculated. Correlations that make electrons heavier are left out."], "structure": {"cell": {"a": 7.612, "c": 4.306}, "sites": [["Sr", "1a", 0, 0, 0], ["Ca", "2c", "1/3", "2/3", 0], ["Ge", "6k", 0.3364, 0, 0.5]], "relaxed_in": "r²SCAN", "starting_structure": "a calculated one from the Alexandria database"}, "values": {"plasma_frequency_eV": 5.19, "rms_fermi_velocity_1e5_m_per_s": 7.72, "resistivity_times_mean_free_path_1e-16_ohm_m2": 15.4, "lowest_plasma_frequency_eV": 3.67, "highest_plasma_frequency_eV": 5.8, "resistivity_times_mean_free_path_along_best_axis_1e-16_ohm_m2": 12.8, "resistivity_times_mean_free_path_along_worst_axis_1e-16_ohm_m2": 25.7}, "ground_state": {"method": "r²SCAN", "program": "dft", "energy_above_hull_meV_per_atom": 141, "magnetic_order": "none"}, "notes_on_the_results": {"notes": ["The plasma frequency is 5.80 eV in the ab plane and 3.67 along c, with a root mean square of 5.19. On their own k-mesh, these sums have 0.41 states per eV and atom at the Fermi level.", "The resistivity times λ is 12.8 × 10⁻¹⁶ Ω m² in the ab plane and 25.7 along c, with a harmonic mean of 15.4."]}, "run_times": {"this_property": ["r²SCAN single point with band energies, 2 runs (9 atoms, 225 k-points): 20 s (bands at 42 k-points) and 32 s (bands at 96 k-points) on 4 vCPUs (Intel Xeon).", "r²SCAN single point with band energies, 3 runs (9 atoms, 225 k-points): from 9 s to 12 s (both of those: bands at 320 k-points) on 16 vCPUs, summing to 31 s.", "BoltzTraP2, band interpolation and Boltzmann transport, 3 runs (9 atoms, 7 bands): from 9 s (42 irreducible k-points) to 11 s (209 irreducible k-points) on 4 vCPUs (AMD EPYC), summing to 30 s.", "Together these used 14 vCPU-minutes."]}}